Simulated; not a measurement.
{"formula": "PbIn2I2Br2", "space_group": "C2/m", "property": "refractive index and optical absorption", "method": {"name": "r²SCAN+rVV10 by independent particles, moved to HSE06's gap, without excitons, local fields, phonons or spin–orbit coupling", "program": "dft", "known_error": "In our tests on 54 crystals with direct gaps over 1.2 eV, it missed the refractive index measured below the gap by 3% on average, while Abbe numbers were about a quarter too high, and absorption near the edge was often only half the measured."}, "notes": ["Local fields would lower the index and the absorption most for light polarised perpendicular to its layers. In our tests on four layered semiconductors, that index less the one within the layers was 0.2 to 0.6 too high, so a large birefringence may be half the real one, and a small one many times too small or of the wrong sign. If p, d or f levels of Pb and I form a band edge, spin–orbit coupling mixes them, which can brighten a weak or forbidden transition, though not one that parity forbids, and can shrink the spread between polarisations.", "The onsets share the error of HSE06's gap. In our tests on ten halides of Tl or Pb, HSE06 without spin–orbit coupling missed the measured gap by 0.3 eV on average, either way.", "In our tests on five halides of Tl or Pb, HSE06's gap with the coupling was 0.4 to 1.0 eV narrower than the measured one.", "Coordinates of k are in the reciprocal axes of the conventional cell.", "The remaining notes are on the crystal's structure and ground state.", "Without spin–orbit coupling, the gap in r²SCAN+rVV10 of a compound of Pb, Bi or Po can be far wider than the real one, as it is in PbTe and Bi₂Te₃.", "With spin–orbit coupling a gap in r²SCAN+rVV10 is usually too narrow, so it needn't be nearer the real one than the gap without."], "caution": "Some of these results are doubtful; see the notes after them.", "structure": {"cell": {"a": 15.891, "b": 4.448, "c": 7.974, "beta": 112.04}, "sites": [["Pb", "2a", 0, 0, 0], ["In", "4i", 0.129, 0, 0.5661], ["I", "4i", 0.2141, 0, 0.2324], ["Br", "4i", 0.4821, 0, 0.2426]], "relaxed_in": "r²SCAN+rVV10", "starting_structure": "a calculated one from the Alexandria database"}, "values": {"refractive_index_at_long_wavelengths": 2.52, "electronic_permittivity": 6.34, "refractive_index_at_589_nm": 2.9, "refractive_index_at_589_nm_by_polarisation": {"at 4° from c": 2.72, "along b": 2.73, "nearly perpendicular to the bc plane": 3.21}, "birefringence_at_long_wavelengths": 0.28, "birefringence_at_589_nm": 0.489, "abbe_number": null, "onset_of_direct_absorption_at_1_per_μm_eV": 2.1, "onset_above_band_gap_eV": 0.15, "onset_of_direct_absorption_at_10_per_μm_eV": 2.95, "direct_absorption_at_589_nm_per_μm": 1.1, "efficiency_of_an_ideal_solar_cell_0.5_μm_thick_by_direct_absorption_percent": 18.7}, "ground_state": {"method": "r²SCAN+rVV10", "program": "dft", "energy_above_hull_meV_per_atom": 48, "magnetic_order": "none"}, "notes_on_the_results": {"notes": ["Every transition is moved up by 0.30 eV, which makes the least direct gap 2.04 eV, as in HSE06. The band gap in HSE06 is 1.95 eV, and without phonons nothing is absorbed between the two.", "The transition across r²SCAN+rVV10's least direct gap, at a point near k = (0.26, 0, 0.22), is weak: its Kane energy 2|p|²/m is 0.85 eV, as a mean over polarisations. The first transition at that point whose mean Kane energy is 1 eV or more lies 0.94 eV higher.", "Some polarisation reaches 1 per μm at 2.05 eV, and at 2.49 eV all of them do, a spread of 0.44 eV. The first polarisation lies along a and the last along b, 90° apart.", "Up to 9 eV, the mean ε₂, smoothed by 0.1 eV, has peaks of 6.8 at 3.3 eV and 10 at 4.5 eV.", "Light of 589 nm lies above the direct gap, so the index there is the real part of a complex one, which we haven't tested and which can change fast with the wavelength. The mean index rises by 0.3129 from 656 to 486 nm, for an Abbe number of 6.1, which doesn't count, since the crystal absorbs at or near those wavelengths.", "Sunlight (AM1.5G) offers 15.8 mA/cm² above the band gap of 1.95 eV, of which a film 500 nm thick on a mirror, with no reflection at its front, absorbs 12.4 by direct transitions. With only the radiative loss of a perfect absorber with that gap, a film's efficiency would be 18.7%.", "Spin–orbit coupling, which is left out, narrows the least direct gap by 0.28 eV, and may move the onsets by as much. The absorption at 589 nm could then be much stronger."]}, "run_times": {"this_property": ["HSE06 single point with band energies (7 atoms, 36 k-points, bands at 7 k-points): 19 s on 16 vCPUs (Intel Xeon).", "r²SCAN+rVV10 single point with independent-particle optics (7 atoms, 80 k-points, 40-point k-mesh for the optics, 89 bands, k·p interpolation between the k-points): 24 s on 4 vCPUs (AMD EPYC).", "r²SCAN+rVV10 single point with independent-particle optics (7 atoms, 80 k-points, 1 k-point for the optics, 16 empty bands): 15 s on 4 vCPUs (AMD EPYC).", "Together these used 7.7 vCPU-minutes."]}}